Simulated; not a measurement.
{"formula": "Y3IrPd2Al3", "space_group": "P-62m", "property": "Mössbauer parameters", "of": {"nucleus": "193Ir"}, "method": {"name": "r²SCAN", "program": "dft", "known_error": "These runs use's own PAW data, which differ from the ground state's."}, "notes": ["Spin–orbit coupling is left out, which can move the gradients at and beside Ir. In our tests it moved some heavy elements' by next to nothing, and Bi's in Bi₂Se₃ by over half."], "values": {"sites": {"Ir": {"isomer_shift_mm_per_s": 1.21, "quadrupole_splitting_mm_per_s": -3.3, "Vzz_1e21_V_per_m2": -21.4, "asymmetry": 0, "Vzz_axis": "along c"}}}, "structure": {"cell": {"a": 7.024, "c": 4.146}, "sites": [["Y", "3f", 0.412, 0, 0], ["Ir", "1a", 0, 0, 0], ["Pd", "2d", "1/3", "2/3", 0.5], ["Al", "3g", 0.7707, 0, 0.5]], "relaxed_in": "r²SCAN", "starting_structure": "a calculated one from the Open Quantum Materials Database"}, "ground_state": {"method": "r²SCAN", "program": "dft", "energy_above_hull_meV_per_atom": 8, "magnetic_order": "none"}, "notes_on_the_results": {"notes": ["The parameters are for atoms at rest. Velocities are for the γ ray of 73 keV. The splitting has the sign of eQVzz, for the ground level's tabulated quadrupole moment Q of +751 mb (Stone, IAEA, INDC(NDS)-0833, 2021).", "By Löwdin's projections in the DFT code, Ir's d orbitals hold 8.12 electrons, and dxy + dx²−y² − (dxz + dyz)/2 − dz² is +0.06, with z along the axis of Vzz. These counts move charge from anions to cations, so they compare only between sites with like neighbours, and to about 0.03 electron. A positive imbalance makes Vzz more positive, but uneven p orbitals, which aren't counted, often outweigh it.", "The isomer shift is against Ir metal, from the density at the nucleus by a straight line that is fitted to the measured shifts of 7 sites. So few sites make the known error itself unsure, and five of them are complex ions, which we calculated in salts of our own choice."]}, "run_times": {"this_property": ["r²SCAN single point with electric field gradients (9 atoms, 2,880 k-points): 1.9 min on 4 vCPUs (Intel Xeon).", "r²SCAN single point with electric field gradients on a coarser k-mesh as a check (9 atoms, 1,215 k-points): 63 s on 4 vCPUs (Intel Xeon).", "r²SCAN single point (9 atoms, 588 k-points): 21 s on 4 vCPUs (AMD EPYC).", "Together these used 13 vCPU-minutes."]}}